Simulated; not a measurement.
{"formula": "MgSc2Se4", "space_group": "Fd-3m", "property": "surface energy and band edges", "of": {"face": "(1 1 0)", "termination": "half a plane of Se, with half a plane of Sc at 0.12 Å, half a plane of Se at 0.24 Å and MgScSe2 at 2.09 Å beneath it as cut"}, "method": {"name": "r²SCAN on a slab, with HSE06 for the band edges that are marked so", "program": "dft", "known_error": "In our tests on ten faces, ionisation energies were on average 0.4 eV off in HSE06 and 0.8 in r²SCAN, and up to 1.1 and 1.7 too low (MgO), and seven faces' affinities 0.3 and 0.4 eV off on average, and up to 0.9 and 1.2; the surface energy is untested."}, "notes": ["The band edges are the crystal's own, and leave out the face's states in the gap.", "The cut isn't flat, but goes round some atoms.", "The cut breaks 9.1 Sc–Se (2.71 Å) and 2.3 Mg–Se (2.57 Å) bonds per nm², for the two new faces together.", "The slab is bare and stoichiometric. A learned potential (PET-OMat) chose its cut and starting positions, from which r²SCAN relaxed it, with its middle held. A reconstruction may have been missed.", "The remaining notes are on the crystal's structure and ground state.", "The gap in r²SCAN is typically 20 to 30% too narrow, by our tests."], "caution": "The crystal's structure or ground state is in some doubt; see the notes after the results.", "values": {"surface_energy_J_per_m2": 0.8, "ionisation_energy_eV": 6.16, "electron_affinity_eV": 4.63, "ionisation_energy_hse06_eV": 6.44, "electron_affinity_hse06_eV": 4.41, "gap_at_face_eV": 1.31, "filled_surface_states_above_valence_top_eV": 0.22, "tensile_surface_stress_averaged_over_directions_N_per_m": -0.1, "outer_atoms_move_out_from_slab_middle_A": {"Se": 0.12}}, "structure": {"origin_choice": 2, "cell": {"a": 11.176}, "sites": [["Mg", "8a", 0.125, 0.125, 0.125], ["Sc", "16d", 0.5, 0.5, 0.5], ["Se", "32e", 0.2575, 0.2575, 0.2575]], "relaxed_in": "r²SCAN", "starting_structure": "a calculated one from the Materials Project", "slab": {"atoms": 70, "thickness_A": 19.8, "surface_cell": {"a": 7.9, "b": 11.18, "gamma": 90.0}}}, "ground_state": {"method": "r²SCAN", "program": "dft", "energy_above_hull_meV_per_atom": 0, "magnetic_order": "none"}, "notes_on_the_results": {"notes": ["The remaining notes are on the crystal's structure and ground state.", "Learned potentials relaxed some other structures of this formula and put them higher, and DFT didn't calculate them, so one may still be lower."]}, "run_times": {"this_property": ["The learned potential PET-OMat, first guess at the structure, which DFT may not use (14 atoms): 16 s on 4 vCPUs (AMD EPYC).", "The learned potential PET-OMat, screening and relaxations of candidate slabs, 3 runs (at most 128 atoms): from 75 s (1 face) to 5.0 min (8 faces) on 16 vCPUs (Intel Xeon), summing to 7.8 min.", "r²SCAN single point, 7 runs: from 18 s (56 atoms, 2 k-points, cell with vacuum) to 4.5 min (84 atoms, 28 k-points, cell with vacuum) on 16 vCPUs (AMD EPYC), summing to 12 min.", "r²SCAN single point, 8 runs: from 16 s (14 atoms, 42 k-points) to 86 s (56 atoms, 6 k-points, cell with vacuum) on 4 vCPUs, summing to 6.4 min.", "r²SCAN relaxation in a fixed cell, 5 runs (6 k-points, cell with vacuum): from 38 s (42 atoms, 5 steps) to 2.7 min (84 atoms, 6 steps) on 16 vCPUs (AMD EPYC), summing to 9.6 min.", "r²SCAN relaxation in a fixed cell (56 atoms, 6 k-points, cell with vacuum, 8 steps): 4.0 min on 4 vCPUs (Intel Xeon 6975P-C).", "r²SCAN single point with band energies, 3 runs (6 k-points, cell with vacuum): from 1.8 min (84 atoms, bands at 14 k-points) to 5.4 min (84 atoms, bands at 17 k-points) on 16 vCPUs (AMD EPYC), summing to 9.6 min.", "r²SCAN single point with band energies (14 atoms, 3×3×3 k-mesh, bands at 1 k-point): 8 s on 4 vCPUs (AMD EPYC).", "HSE06 single point (14 atoms, 3×3×3 k-mesh): 13 s on 16 vCPUs (AMD EPYC).", "HSE06 single point, 3 runs (cell with vacuum): from 28 min (56 atoms, 2 k-points) to 34 min (42 atoms, 4 k-points) on 16 vCPUs (AMD EPYC), summing to 96 min.", "Together these used 37 vCPU-hours.", "These runs were for 3 cuts of its faces together."]}}